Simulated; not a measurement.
{"formula": "CoNbO4", "space_group": "C2/m", "property": "relaxed structure and formation energy", "method": {"name": "r²SCAN", "program": "dft", "known_error": "On oxides and halides in our tests, it missed measured formation enthalpies by 0.07 eV per atom and volumes by 1% on average. Its competing phases and elements may have used any of our builds. Put on one zero, their energies agreed within 0.13 meV per atom in nine of ten, but about one magnetic run in fifty ended in another state."}, "notes": ["The hull is built from a list of measured and predicted phases of these elements, in the same method. Most of those were relaxed by a learned potential and then loosely by DFT, which in a few left the potential's cell as it was.", "In our tests the cohesive energies of 22 transition metals missed by 0.4 eV per atom on average, and a compound carries its elements' errors in proportion.", "A label such as O1 counts that element's sites, in the structure's order.", "The gap in r²SCAN is typically 20 to 30% too narrow, by our tests."], "structure": {"cell": {"a": 12.076, "b": 3.794, "c": 6.447, "beta": 107.84}, "sites": [["Co", "4i", 0.2047, 0, 0.3278], ["Nb", "4i", 0.1048, 0, 0.7371], ["O", "4i", 0.0571, 0, 0.3623], ["O", "4i", 0.1438, 0, 0.0272], ["O", "4i", 0.2635, 0, 0.6384], ["O", "4i", 0.3582, 0, 0.3021]], "relaxed_in": "r²SCAN", "before_relaxation": {"source": "a measured one from the Crystallography Open Database", "space_group": "C2/m", "cell": {"a": 12.129, "b": 3.749, "c": 6.512, "beta": 107.6}, "sites": [["Co", "4i", 0.1947, 0, 0.3002], ["Nb", "4i", 0.1026, 0, 0.7322], ["O", "4i", 0.059, 0, 0.367], ["O", "4i", 0.137, 0, 0.012], ["O", "4i", 0.263, 0, 0.643], ["O", "4i", 0.36, 0, 0.298]]}}, "values": {"formation_energy_eV_per_atom": -2.199, "energy_above_hull_meV_per_atom": 38, "cohesive_energy_eV_per_atom": 5.95, "band_gap_eV": 1.16, "gap_is_direct": true, "least_direct_gap_eV": 1.16, "density_g_per_cm3": 5.1, "volume_Å3_per_atom": 11.72, "magnetic_order": "none", "dimensions_of_bonding": 3, "is_polar": false, "nearest_neighbours_Å": {"Nb–O": 1.78, "Co–O": 1.85}, "neighbours": {"Co": "6 O at 1.85 to 1.93 Å [CoO₆ octahedron, angles 81 to 99°]", "Nb": "6 O at 1.78 to 2.31 Å [NbO₆ octahedron, uneven bonds, angles 70 to 109°]", "O1": "2 Nb at 1.86 and 2.31 Å and 1 Co at 1.86 Å", "O2": "1 Nb at 1.78 Å and 1 Co at 1.85 Å (Nb–O–Co 172°)", "O3": "3 Co (1 at 1.91 and 2 at 1.93 Å) and 1 Nb at 2.20 Å", "O4": "1 Co at 1.91 Å and 2 Nb at 1.98 Å"}, "shortest_distances_of_other_pairs_Å": {"Co–Co": 2.87, "Co–Nb": 3.11, "Nb–Nb": 3.32}, "lowest_mixture_of_other_formulas": [{"formula": "Nb2O5", "space_group": "C2/c", "share_of_atoms": 0.583, "formation_energy_eV_per_atom": -2.889, "structure_is_from": "the Materials Project"}, {"formula": "Co2O3", "space_group": "R-3c", "share_of_atoms": 0.417, "formation_energy_eV_per_atom": -1.325, "structure_is_by_analogy": true}], "energy_above_that_mixture_meV_per_atom": 38}, "measured": ["Measured at an unlisted temperature: a = 12.129 Å, b = 3.749 Å, c = 6.512 Å and β = 107.60° (Lehmann and Müller-Buschbaum, Zeitschrift für anorganische und allgemeine Chemie, 1980; COD 2002264). The relaxed volume is 0.4% smaller. In the measured cell, the relaxed fractional coordinates put every atom within 0.19 Å of its measured place.", "Measured: volume 11.76 Å³/atom (diffraction)."], "notes_on_the_results": {"notes": ["DFT reaches this structure both by itself and after a learned potential has taken the relaxation's first steps. No distortion of lower symmetry was looked for, except any that an order of spins or orbitals brings, so the crystal may be unstable against one.", "Through its 6 O, Co shares edges with 2 Co and 3 Nb, and corners with 2 Co (Co–O–Co 157°) and 2 Nb. Through its 6 O, Nb shares edges with 3 Co and 1 Nb, and corners with 2 Co and 2 Nb (Nb–O–Nb 146°).", "The formation energy is relative to ferromagnetic fcc Co (lower in r²SCAN than its usual form), bcc Nb and O₂ molecules.", "Learned potentials relaxed some other structures of this formula and put them higher, and DFT didn't calculate them, so one may still be lower. The nearest is in space group I4_1md, and is estimated to lie about 35 meV per atom higher.", "The relaxed crystal is itself among the listed phases, one from the Materials Project, and the Materials Project or the COD lists a sample in its space group.", "This is the lowest state found from eight collinear starts. With the two compared states relaxed and with the full k-points, this state lies 489 meV per Co below parallel spins. Of the final runs with clear moments, the lowest is antiferromagnetic, with moments of up to 2.8 μB, and lies 362 meV per Co above the ground state.", "The band gap is direct, at the zone-boundary point k = (0, 0, 0.5). Here k is in the reciprocal axes of the conventional cell."]}, "run_times": {"relaxation_and_ground_state": ["r²SCAN single point, 48 runs: from 6 s (12 atoms, 48 k-points, light settings) to 80 s (24 atoms, 40 k-points, spin-polarised, light settings) on 4 vCPUs, summing to 22 min.", "r²SCAN single point, 3 runs (24 atoms, spin-polarised): from 11 s (40 k-points, light settings) to 48 s (140 k-points) on 16 vCPUs, summing to 82 s.", "r²SCAN relaxation, 5 runs (12 atoms): from 16 s (135 k-points, 7 steps) to 1.7 min (108 k-points, spin-polarised, 9 steps) on 4 vCPUs, summing to 3.2 min.", "r²SCAN relaxation, 3 runs (spin-polarised): from 16 s (12 atoms, 120 k-points, 8 steps) to 38 s (24 atoms, 80 k-points, 9 steps) on 16 vCPUs (AMD EPYC), summing to 86 s.", "r²SCAN single point with band energies, 3 runs (12 atoms, 72 k-points): from 7 s (bands at 28 k-points) to 19 s (bands at 142 k-points) on 4 vCPUs, summing to 36 s.", "Together these used 2.4 vCPU-hours."]}}